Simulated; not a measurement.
{"formula": "Ag7PSe6", "space_group": "P2_13", "property": "band gap under pressure", "method": {"name": "r²SCAN, from cells of slightly less and more volume with the shape and atoms relaxed, at 0 K", "program": "dft", "known_error": "In our tests of r²SCAN on nine mostly stiff crystals without moments, the gap's dE/d ln V was on average 1.0 eV from the measured one and its dE/dP 7 meV per GPa, though a soft crystal's error per GPa can be many times that."}, "notes": ["The remaining notes are on the crystal's structure and ground state.", "r²SCAN puts Cu's and Ag's filled d levels too high, so such a compound's gap is typically 0.6 to 1.1 eV too narrow, and can close."], "caution": "Some of these results are doubtful; see the notes after them.", "structure": {"cell": {"a": 10.831}, "sites": [["Ag", "4a", 0.3432, 0.3432, 0.3432], ["Ag", "12b", 0.0166, 0.2797, 0.0111], ["Ag", "12b", 0.0707, 0.8916, 0.7261], ["P", "4a", 0.747, 0.747, 0.747], ["Se", "4a", 0.2096, 0.2096, 0.2096], ["Se", "4a", 0.4782, 0.4782, 0.4782], ["Se", "4a", 0.867, 0.867, 0.867], ["Se", "12b", 0.1306, 0.1206, 0.8585]], "relaxed_in": "r²SCAN", "starting_structure": "a measured one from the Crystallography Open Database"}, "values": {"gap_slope_with_pressure_meV_per_GPa": -8.5, "gap_slope_with_log_volume_eV": 0.36, "least_direct_gap_slope_with_log_volume_eV": 0.36, "hydrostatic_bulk_modulus_GPa": 42.4}, "ground_state": {"method": "r²SCAN", "program": "dft", "energy_above_hull_meV_per_atom": 0, "band_gap_eV": 0.84, "magnetic_order": "none"}, "notes_on_the_results": {"notes": ["With 2% less and more volume (steps of 0.02 in ln V), and the shape and atoms relaxed, the pressure changes by +0.90 and −0.80 GPa, which is a bulk modulus of 42.4 GPa.", "The r²SCAN gap changes by −4 meV when squeezed and by +11 meV when stretched, so dE/d ln V is 0.36 eV and dE/dP is −8.5 meV per GPa. The two sides differ, so that slope is rough.", "The gap stays direct, so the least direct gap has nearly the same slope.", "A slope of under 1 eV in the volume is within the method's error, so even its sign is unsure."]}, "run_times": {"this_property": ["r²SCAN relaxation in a fixed cell, 3 runs (56 atoms, 32 k-points): from 28 s (3 steps) to 2.2 min (5 steps) on 16 vCPUs, summing to 3.7 min.", "r²SCAN single point with band energies, 3 runs (56 atoms, 3×3×3 k-mesh, bands at 24 k-points): 48 to 88 s each on 16 vCPUs, summing to 3.1 min.", "Together these used 1.8 vCPU-hours."]}}